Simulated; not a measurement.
{"formula": "V0.75In1.25O3", "space_group": "C2/c", "property": "random alloy", "of": {"alloy": "(V1-xInx)2O3", "x": 0.625}, "method": {"name": "r²SCAN+U (U = 1 eV on V) on a special quasirandom cell of 60 atoms, at 0 K and without the entropy of mixing; the gap is HSE06's without spin–orbit coupling, from that cell's highest filled level to its lowest empty one", "program": "The DFT code, and icet 4.0 for the arrangement", "known_error": "In our tests on seven magnetic oxides of Ti or V, HSE06's gap was 0.9 to 2.2 eV wider than the measured one."}, "notes": ["The gap is that of one small arrangement, whose outermost levels may lie on a few atoms, so it can differ in a larger cell.", "r²SCAN+U can choose the wrong magnetic order for an end member, or give one to a crystal that really has none.", "The distances are means over each shared site's 6 nearest atoms.", "The formation energy is relative to V's fitted energy, tetragonal In and O₂'s fitted energy.", "Our list of phases has no other structure of this formula, so none was compared."], "values": {"band_gap_eV": 2.19, "mixing_energy_meV_per_atom": 43.9, "interaction_parameter_eV_per_shared_site": 0.469, "formation_energy_eV_per_atom": -2.099, "net_spin_moment_μB_per_atom": null, "mean_sizes_of_spin_moments_in_atomic_spheres_μB": {"V": 1.52}, "density_g_per_cm3": 6.47, "volume_Å3_per_atom": 11.79, "volume_above_vegards_law_percent": 0.5, "mean_nearest_neighbour_distances_Å": {"V–O": 2.06, "In–O": 2.18}}, "structure": {"cell": {"a": 9.221, "b": 5.383, "c": 5.679, "beta": 123.23}, "sites": [[{"V": 0.375, "In": 0.625}, "8f", 0.1049, 0.2495, 0.0667], ["O", "4e", 0, 0.0509, 0.25], ["O", "8f", 0.149, 0.3982, 0.7501]], "relaxed_in": "r²SCAN+U", "starting_structure": "one between the relaxed V2O3 and In2O3, both begun in the structure of V2O3, which is a measured one from the Crystallography Open Database"}, "ground_state": {"method": "r²SCAN+U", "program": "dft", "energy_above_hull_meV_per_atom": 57}, "notes_on_the_results": {"notes": ["Among measured and predicted phases the hull is of In2O3 (Ia-3) and V2O3 (C2/c), and lies 13 meV per atom below the end members in this structure, from which the mixing energy is taken.", "The cell's spins were started in the antiferromagnetic order that was found for V2O3, with its ions' orbitals filled as in the end members. No other start was tried, so a lower state may exist, and a real alloy's spins may be disordered. The mixing energy is taken from each end member's own lowest state, which for In2O3 has no moments.", "The cell's net moment of 0.03 μB per atom doesn't count as a value, since it depends on how this one arrangement shares the atoms between the two directions of spin.", "The structure is the supercell's average, in V2O3's symmetry, and the atoms lie up to 0.21 Å from its sites. A learned potential took the relaxation's first steps, and DFT finished it."]}, "run_times": {"this_property": ["r²SCAN+U single point, 13 runs: from 5 s (10 atoms, 320 k-points, light settings) to 16 s (10 atoms, 108 k-points, spin-polarised) on 4 vCPUs, summing to 2.4 min.", "r²SCAN+U single point, 13 runs (spin-polarised): from 6 s (20 atoms, 200 k-points, light settings) to 5.3 min (60 atoms, 60 k-points) on 16 vCPUs, summing to 7.7 min.", "r²SCAN+U search for the lowest filling of the orbitals, 3 runs (spin-polarised, light settings): from 11 s (20 atoms, 18 k-points) to 63 s (10 atoms, 3×3×3 k-mesh) on 4 vCPUs, summing to 97 s.", "r²SCAN+U relaxation (10 atoms, 432 k-points, spin-polarised, 5 steps): 16 s on 4 vCPUs (Intel Xeon 6975P-C).", "r²SCAN+U relaxation, 5 runs (spin-polarised): from 18 s (20 atoms, 90 k-points, 10 steps) to 5.4 min (60 atoms, 36 k-points, 5 steps) on 16 vCPUs (AMD EPYC), summing to 7.0 min.", "r²SCAN+U single point with band energies, 7 runs (spin-polarised): from 7 s (20 atoms, 200 k-points, bands at 8 k-points) to 7.8 min (60 atoms, 60 k-points, bands at 65 k-points) on 16 vCPUs (AMD EPYC), summing to 15 min.", "The learned potential PET-MAD, first guess at the structure, which DFT may not use (20 atoms): 13 s on 4 vCPUs (AMD EPYC).", "r²SCAN single point, 3 runs: from 12 s (10 atoms, 300 k-points) to 22 s (20 atoms, 60 k-points, spin-polarised) on 4 vCPUs (AMD EPYC), summing to 54 s.", "r²SCAN single point (20 atoms, 150 k-points): 9 s on 16 vCPUs (AMD EPYC).", "r²SCAN relaxation (20 atoms, 36 k-points, 4 steps): 8 s on 16 vCPUs (AMD EPYC).", "r²SCAN relaxation, 2 runs (20 atoms): 10 s (24 k-points, 2 steps) and 20 s (36 k-points, 7 steps) on 4 vCPUs (AMD EPYC).", "r²SCAN single point with band energies (10 atoms, 300 k-points, bands at 136 k-points): 9 s on 16 vCPUs (AMD EPYC).", "r²SCAN single point with band energies (10 atoms, 300 k-points, bands at 34 k-points): 15 s on 4 vCPUs (AMD EPYC).", "The learned potential PET-OMat, relaxations of the shaken end members, with the choice of their supercell (60 atoms): 27 s on 4 vCPUs (Intel Xeon).", "icet and the learned potential PET-OMat, search for a special quasirandom structure, and its relaxation to start DFT from (60 atoms): 36 s on 4 vCPUs (AMD EPYC).", "r²SCAN+U relaxation, unconverged, 2 runs (60 atoms, 36 k-points, spin-polarised, 6 steps): 11 to 13 min each on 16 vCPUs (AMD EPYC).", "HSE06 single point with band energies (60 atoms, 8 k-points, bands at 2 k-points, spin-polarised): 4.3 min on 32 vCPUs (AMD EPYC).", "Together these used 17 vCPU-hours.", "Its runs, timed or not, include those on its pure end members."]}}